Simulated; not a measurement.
{"formula": "LaYIn2", "space_group": "P4/mmm", "property": "Bader charges", "method": {"name": "r²SCAN, with Bader's analysis of the density", "program": "our DFT code", "known_error": "In our tests on over 100 crystals, our DFT code's and VASP's mean charges of an element differed by 0.01 e in the median, and by about 0.3 e at most, in perchlorates, where our DFT code's match a calculation with all the electrons."}, "notes": ["A Bader charge is not an oxidation state: in a salt it's usually smaller, and in an alloy it also counts how the atoms share the space.", "Our own script averages the atoms' charges, and gives any maximum of the density on a bond between two like atoms of a non-metal or metalloid to those atoms.", "Electrons between the atoms, as in an electride, count as an atom's unless the density has a maximum there."], "caution": "The crystal's structure or ground state is in some doubt; see the notes after the results.", "values": {"mean_charges_e": {"La": 1.15, "Y": 1.43, "In": -1.29}, "mean_basin_volumes_Å3": {"La": 25.3, "Y": 19.8, "In": 35.2}}, "structure": {"cell": {"a": 5.454, "c": 3.887}, "sites": [["La", "1a", 0, 0, 0], ["Y", "1c", 0.5, 0.5, 0], ["In", "2e", 0, 0.5, 0.5]], "relaxed_in": "r²SCAN", "starting_structure": "a calculated one from the Alexandria database"}, "ground_state": {"method": "r²SCAN", "program": "our DFT code", "energy_above_hull_meV_per_atom": 62, "magnetic_order": "none"}, "notes_on_the_results": {"notes": ["The remaining notes are on the crystal's structure and ground state.", "Started from a learned potential's guess instead, DFT relaxes the crystal into another form, with space group P4/mmm and 28.70 Å³ per atom, which is 10 meV per atom lower.", "Another structure of this formula, one built by analogy with a form of LaHoIn₂, in space group Fm-3m, lies 34 meV per atom below the crystal."]}, "run_times": {"this_property": ["Our DFT code, r²SCAN single point with Bader charges (4 atoms, 1,782 k-points): 27 s on 4 vCPUs (Intel Xeon)."]}}